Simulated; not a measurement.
{"formula": "MgGaCrS4", "space_group": "Imma", "property": "magnetic ground state among collinear orders", "method": {"name": "r²SCAN", "program": "dft", "known_error": "On insulators without a U in our tests, it told rightly whether a magnet has a net moment or is an antiferromagnet in 124 of 135, missed measured ordered moments by 0.4 μB on average, and gave an order to 9 of 22 that really have none. Its competing phases and elements may have used one too. Put on one zero, their energies agreed within 0.13 meV per atom in nine of ten, but about one magnetic run in fifty ended in another state."}, "notes": ["The moments are spins alone, and a site's is that within a sphere whose radius is about 0.4 of its atom's shortest bond.", "A label such as S1 counts that element's sites, in the structure's order."], "caution": "Some of these results are doubtful; see the notes after them.", "structure": {"cell": {"a": 7.219, "b": 7.23, "c": 10.283}, "sites": [["Mg", "4e", 0, 0.25, 0.6262], ["Ga", "4c", 0.25, 0.25, 0.25], ["Cr", "4a", 0, 0, 0], ["S", "8h", 0, 0.0209, 0.2353], ["S", "8i", 0.2248, 0.25, 0.0103]], "relaxed_in": "r²SCAN", "starting_structure": "a calculated one from the Alexandria database"}, "values": {"magnetic_order": "antiferromagnetic", "kind_of_order_is_decided_in_this_method": true, "net_moment_μB_per_formula_unit": 0.0, "site_moments_μB": {"Cr": [2.76, -2.76], "S1": [0.03, -0.03], "S2": [0.06, -0.06]}, "list_of_orders": [{"order": "the ground state's order (spins opposed in none of the Cr–Cr pairs at 3.62 Å, all at 6.28 Å, none at 7.22 Å and all at 7.25 Å)", "energy_meV_per_magnetic_atom": -11.9}, {"order": "spins opposed in none of the Cr–Cr pairs at 3.62 Å, half at 6.28 Å, half at 7.22 Å and half at 7.25 Å", "energy_meV_per_magnetic_atom": -6.4}, {"order": "parallel spins", "energy_meV_per_magnetic_atom": 0}, {"order": "spins opposed in half of the Cr–Cr pairs at 3.62 Å, half at 6.28 Å, all at 7.22 Å and half at 7.25 Å", "energy_meV_per_magnetic_atom": 3.2}, {"order": "spins opposed in all of the Cr–Cr pairs at 3.62 Å, all at 6.28 Å, none at 7.22 Å and none at 7.25 Å", "energy_meV_per_magnetic_atom": 18.1}]}, "ground_state": {"method": "r²SCAN", "program": "dft", "energy_above_hull_meV_per_atom": 60}, "notes_on_the_results": {"notes": ["By their coarse meshes of k-points, the list's energies can be several meV off.", "Spins are parallel out to 3.62 Å, and opposed in all of the Cr–Cr pairs at 6.28 Å and in none at 7.22 Å. The spins form alternating (001) layers, 5.1 Å apart.", "This is the lowest state found from ten collinear starts. The list's distances and energies, per Cr, are from rougher runs with fewer k-points, on the structure relaxed from parallel spins. With the full k-points, and relaxed only where that promised a gain, this state lies 11.9 meV per Cr below parallel spins. Relaxing this order promised next to no gain, so its structure is the one to which the parallel start relaxed. The list leaves out further states, from +3.9 up.", "Without a U, the gap in r²SCAN of a compound with moments on an open d shell can be several times too narrow."]}}